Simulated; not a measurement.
{"formula": "HgGa2S4", "space_group": "I-4", "property": "an insulator's gap by self-consistent GW, the same whatever the starting functional", "method": {"name": "QSGW, starting from the crystal as relaxed in r²SCAN", "program": "VASP 6.6.1; our DFT code", "as_run": ["QSGW, by VASP on top of our DFT code's G₀W₀, on the structure that r²SCAN relaxed in our DFT code, without spin–orbit coupling or phonons. Starting from HSE06, the levels and orbitals are iterated in both G and the screening."], "by_quantity": ["band gap, least direct gap: QSGW"], "in_general": "Quasiparticle self-consistent GW iterates the levels and orbitals until they reproduce themselves, so it doesn't depend on the starting functional. Its screening lacks the attraction between electrons and holes and is too weak, so its gaps were 0.55 eV wider than measured ones on average over 154 crystals (Großmann and colleagues, 2025). Spin–orbit coupling and phonons, which both narrow gaps, are left out. Our DFT code calculates the first step and VASP the further cycles. Our own scripts extrapolate the first step in plane waves and k-points, add the cycles' change, corrected for their coarse mesh, and interpolate onto denser bands."}, "notes": ["QSGW, by VASP on top of our DFT code's G₀W₀, on the structure that r²SCAN relaxed in our DFT code, without spin–orbit coupling or phonons. Starting from HSE06, the levels and orbitals are iterated in both G and the screening."], "values": {"band_gap_by_QSGW_in_eV": 3.44, "least_direct_gap_by_QSGW_in_eV": 3.44}, "structure": {"cell": {"a": 5.588, "c": 10.26}, "sites": [["Hg", "2a", 0, 0, 0], ["Ga", "2b", 0, 0, 0.5], ["Ga", "2c", 0, 0.5, 0.25], ["S", "8g", 0.2306, 0.2269, 0.6365]], "relaxed_in": "r²SCAN", "starting_structure": "a measured one from the Crystallography Open Database"}, "notes_on_the_results": {"notes": ["Band gap by QSGW: 3.44 eV, direct, at Γ. Other k-points, in another valley or along a flat band, lie so near an edge in energy that whether the gap is direct is too close to tell. Taken at face value, the valence band is 0.04 eV lower at a point near k = (0.17, 0, 0.33) than at Γ. Here k is in the reciprocal axes of the conventional cell.", "Between the two edge states HSE06 gives a gap of 2.66 eV, one step of GW from it gives 3.21 and QSGW gives 3.44.", "Spin–orbit coupling changes r²SCAN's gap by under 0.02 eV, which isn't included."], "on_the_method": {"caveats": ["The numerical error is about ±0.09 eV, its largest part from the first step's extrapolations."], "uncertainty_of_the_calculation": {"band gap": "0.09 eV"}}}, "run_times": {"this_calculation": ["Our DFT code, G₀W₀@HSE06 quasiparticle energies with their ground state, 2 runs (7 atoms, 399 bands, 100 eV screening cutoff): 41 s (16 k-points) and 53 s (32 k-points) on 4 vCPUs (AMD EPYC).", "Our DFT code, G₀W₀@r²SCAN quasiparticle energies with their ground state, 4 runs (7 atoms, 4 k-points): from 8 s (399 bands, 100 eV screening cutoff) to 39 s (1,568 bands, 260 eV screening cutoff) on 4 vCPUs (AMD EPYC), summing to 81 s.", "Our DFT code, r²SCAN single point with band energies (7 atoms, 4×4×4 k-mesh, bands at 4 k-points): 4 s on 4 vCPUs (AMD EPYC).", "Our DFT code, r²SCAN+SOC single point with band energies (7 atoms, 4×4×4 k-mesh, with a search for the band edges over many further k-points): 8 s on 16 vCPUs (AMD EPYC)."]}}